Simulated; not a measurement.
{"formula": "Na3(HSO4)(SO4)", "space_group": "P2_1/c", "property": "band gap under pressure", "method": {"name": "r²SCAN, from cells of slightly less and more volume with the shape and atoms relaxed, at 0 K", "program": "dft", "known_error": "In our tests of r²SCAN on nine mostly stiff crystals without moments, the gap's dE/d ln V was on average 1.0 eV from the measured one and its dE/dP 7 meV per GPa, though a soft crystal's error per GPa can be many times that."}, "notes": ["The remaining notes are on the crystal's structure and ground state.", "The gap in r²SCAN is typically 20 to 30% too narrow, by our tests."], "structure": {"cell": {"a": 8.673, "b": 9.616, "c": 9.081, "beta": 108.7}, "sites": [["Na", "2a", 0, 0, 0], ["Na", "2d", 0.5, 0, 0.5], ["Na", "4e", 0.1129, 0.1556, 0.3715], ["Na", "4e", 0.2354, 0.0029, 0.7734], ["H", "4e", 0.3993, 0.7326, 0.3817], ["S", "4e", 0.1351, 0.679, 0.9043], ["S", "4e", 0.3593, 0.1922, 0.1424], ["O", "4e", 0.0361, 0.5923, 0.7734], ["O", "4e", 0.09, 0.673, 0.3733], ["O", "4e", 0.1125, 0.6326, 0.05], ["O", "4e", 0.2441, 0.1254, 0.006], ["O", "4e", 0.3108, 0.6626, 0.9187], ["O", "4e", 0.3402, 0.1426, 0.2869], ["O", "4e", 0.3474, 0.1555, 0.6268], ["O", "4e", 0.4668, 0.6496, 0.3534]], "relaxed_in": "r²SCAN", "starting_structure": "a measured one from the Crystallography Open Database"}, "values": {"gap_slope_with_pressure_meV_per_GPa": 124, "gap_slope_with_log_volume_eV": -4.74, "least_direct_gap_slope_with_log_volume_eV": -4.71, "hydrostatic_bulk_modulus_GPa": 38.3}, "ground_state": {"method": "r²SCAN", "program": "dft", "energy_above_hull_meV_per_atom": 0, "band_gap_eV": 6.02, "magnetic_order": "none"}, "notes_on_the_results": {"notes": ["With 2% less and more volume (steps of 0.02 in ln V), and the shape and atoms relaxed, the pressure changes by +0.81 and −0.72 GPa, which is a bulk modulus of 38.3 GPa. Each 1% of volume changes a by 0.19%, b by 0.30% and c by 0.49%, and the angles too.", "The r²SCAN gap changes by +95 meV when squeezed and by −95 meV when stretched, so dE/d ln V is −4.74 eV and dE/dP is 123.9 meV per GPa.", "The least direct gap changes by +94 meV when squeezed and by −94 meV when stretched, so its dE/d ln V is −4.71 eV and its dE/dP is 123.1 meV per GPa."]}, "run_times": {"this_property": ["r²SCAN relaxation in a fixed cell, 9 runs (56 atoms, 60 k-points): from 51 s (2 steps) to 4.8 min (8 steps) on 16 vCPUs (Intel Xeon), summing to 22 min.", "r²SCAN single point with band energies, 3 runs (56 atoms, 16 k-points, bands at 57 k-points): 73 s to 1.8 min each on 16 vCPUs (Intel Xeon), summing to 4.2 min.", "Together these used 6.9 vCPU-hours."]}}